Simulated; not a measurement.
{"material": "amorphous As₃₂Se₆₈", "nominal_atomic_percent": {"As": 32.0, "Se": 68.0}, "how_its_cells_were_made": "A learned potential (a NEP) cooled 6 melts of about 100 atoms (starting temperature 1200 K) at 0.7 K/ps, under 0.3 GPa, and another, PET-MAD, annealed them. VASP, in r²SCAN+rVV10 without spin, then relaxed each glass's atoms and volume at 0 K. The melts were cooled under a load, which was chosen to bring six trial glasses near their measured densities. So fast a quench leaves more disorder than a real glass has, and the composition may really crystallise or unmix.", "cell": "Number 5 of 6. One cell's values scatter about the glass's.", "atoms_in_the_cell": {"As": 32, "Se": 68}, "structure": {"method": "A learned potential's quench, last relaxed in r²SCAN+rVV10 by our DFT code.", "cubic_cell_side_angstrom": 14.425, "positions_angstrom": {"As": [[13.1, 10.66, 13.4], [0.11, 7.52, 14.1], [2.68, 5.46, 8.43], [0.91, 4.18, 0.03], [1.83, 7.47, 4.72], [5.81, 2.12, 5.66], [6.01, 5.18, 10.22], [5.35, 6.14, 5.07], [8.49, 2.15, 3.1], [9.82, 2.65, 6.62], [0.77, 11.15, 3.78], [11.48, 2.38, 10.56], [5.63, 13.02, 4.87], [7.47, 5.1, 1.01], [9.97, 3.03, 13.83], [2.34, 9.17, 8.95], [5.17, 12.17, 9.0], [6.08, 9.73, 0.56], [4.38, 9.71, 11.73], [12.42, 5.45, 11.87], [13.31, 14.17, 0.32], [12.33, 10.49, 10.0], [8.63, 12.1, 1.86], [13.76, 0.96, 7.3], [1.76, 1.94, 9.79], [3.0, 1.67, 1.18], [9.74, 10.0, 7.73], [11.86, 4.77, 4.79], [6.58, 9.76, 6.62], [10.25, 8.19, 4.72], [7.27, 12.54, 12.93], [8.84, 5.64, 7.83]], "Se": [[1.0, 7.23, 8.39], [8.44, 12.44, 10.8], [3.87, 7.75, 6.06], [9.58, 0.23, 4.2], [9.64, 3.59, 11.52], [6.12, 6.52, 13.87], [9.97, 6.73, 9.65], [8.44, 11.24, 6.09], [13.26, 13.54, 6.0], [6.76, 6.66, 8.44], [9.21, 13.21, 14.26], [8.63, 3.81, 4.81], [10.98, 11.87, 8.55], [7.31, 1.24, 12.07], [4.27, 3.59, 0.25], [11.86, 3.32, 2.87], [12.15, 5.86, 9.47], [2.86, 10.53, 2.79], [3.85, 6.23, 10.47], [3.52, 2.9, 5.39], [9.46, 9.87, 1.37], [0.82, 4.09, 9.19], [12.26, 1.43, 4.26], [11.15, 11.04, 12.05], [13.75, 5.68, 1.02], [2.09, 0.86, 13.49], [6.18, 1.51, 3.35], [7.06, 13.72, 9.41], [1.17, 13.4, 0.14], [8.0, 6.78, 2.67], [3.7, 13.4, 3.45], [1.67, 13.21, 4.74], [0.72, 9.41, 5.55], [10.89, 10.0, 3.26], [9.71, 5.3, 0.27], [4.09, 2.37, 9.45], [2.29, 8.24, 2.49], [0.09, 2.24, 5.19], [7.18, 6.65, 11.82], [6.23, 11.95, 1.58], [3.82, 10.03, 14.04], [1.6, 0.48, 7.87], [14.26, 11.93, 10.13], [12.02, 6.89, 3.67], [8.38, 3.32, 8.45], [14.29, 4.57, 5.18], [2.88, 5.45, 0.57], [12.38, 8.54, 14.28], [0.2, 6.42, 11.94], [7.67, 2.35, 14.17], [13.23, 3.15, 12.01], [5.84, 7.53, 3.14], [11.15, 0.16, 11.56], [13.31, 14.09, 12.32], [8.81, 0.47, 6.39], [7.48, 10.1, 13.08], [4.97, 0.08, 6.67], [11.61, 9.1, 6.45], [1.05, 2.74, 1.99], [4.42, 12.09, 11.29], [12.59, 11.95, 0.96], [4.17, 2.97, 11.8], [4.73, 10.95, 5.69], [2.02, 9.26, 11.32], [5.05, 0.91, 12.59], [6.26, 10.05, 9.02], [0.69, 10.88, 8.22], [3.83, 4.69, 3.89]]}}, "density": {"method": "The volume that VASP's r²SCAN+rVV10 gave after the learned potential's quench.", "known_error": "It was about 4% under the measured density in 32 chalcogenide glasses and films.", "g_per_cm3": 4.3}, "thermal_conductivity": {"method": "Calculated by the harmonic theory of Allen and Feldman, in r²SCAN+rVV10 without spin, by our plane-wave PAW DFT code. That relaxed the cell's atoms again at its volume, to 0.003 eV/Å, and found its force constants by perturbation theory, at 300 eV and Γ. They were interpolated to 4×4×4 wavevectors, with the long-ranged forces of the Born charges. A mode's diffusivity sums its couplings to the others by the heat flux, and we gave that sum's delta function a Gaussian's standard deviation of 0.37 meV, which is four spacings of the lower half of the modes. The modes have Bose–Einstein statistics, and the structure is frozen at every temperature. Anharmonicity, the long free paths of sound waves, any electrons' heat and a film's interfaces are left out.", "known_error": "It usually reads low, and it failed its check on changes. For about 35 chalcogenide glasses and films at room temperature, it gave a median of about 0.75 of the measured value, and 0.6 to 1.15 for eight in ten. Most bulk selenides read about 0.7, as did Ge₂Sb₂Te₅, the best-measured film, while one laboratory's films and two Te-rich glasses mostly read high. It followed the changes among bulk Ge–Ga–Se glasses, but among like tellurides it did worse than assuming none. Other temperatures are unchecked, and many such glasses soften or crystallise below 600 K.", "at_300_k_w_per_m_k": 0.14, "along_x_y_and_z_at_300_k_w_per_m_k": [0.142, 0.152, 0.127], "by_temperature_w_per_m_k": {"100 K": 0.126, "150 K": 0.134, "200 K": 0.138, "250 K": 0.139, "300 K": 0.14, "400 K": 0.142, "500 K": 0.142, "600 K": 0.142}}, "dielectric_response": {"method": "Perturbation theory in r²SCAN+rVV10 by our DFT code, on one shifted k-point, with the ions' part from the harmonic modes at Γ. One soft mode can dominate that part in a cell.", "known_error": "These weren't checked against measurements, and defect levels in a quenched cell's gap can inflate them. In 99 chalcogenide cells the electronic constant was a median 6% above that of a method in VASP, and the static one 9%.", "electronic_dielectric_constant": 7.52, "static_dielectric_constant": 10.4, "mean_born_charges_e": {"As": 1.54, "Se": -0.72}}, "run_times": ["r²SCAN+rVV10 relaxation, perturbation theory with a field and Allen–Feldman sums in our DFT code (100 atoms): 1,346 s on 16 vCPUs (AMD EPYC)."]}